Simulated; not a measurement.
{"formula": "Ni3(PO4)2", "space_group": "P-1", "property": "altermagnetism and spin splitting", "method": {"name": "r²SCAN+U (U = 2.4 eV on Ni)", "program": "dft", "known_error": "Its classing of a given order agreed with a second analysis for all 137 antiferromagnets in our tests, so it is as sure as the calculated order and structure."}, "notes": ["The remaining notes are on the crystal's structure and ground state.", "In our tests on oxides of divalent Mn or Ni, the gap in r²SCAN with a U was mostly too narrow, by up to 1.8 eV.", "r²SCAN+U can choose the wrong magnetic order, or give one to a crystal that really has none."], "values": {"is_altermagnet": false, "largest_spin_moment_within_a_sphere_μB": 1.71}, "structure": {"cell": {"a": 4.839, "b": 5.189, "c": 6.375, "alpha": 74.82, "beta": 87.43, "gamma": 66.96}, "sites": [["Ni", "1a", 0, 0, 0], ["Ni", "2i", 0.3044, 0.2408, 0.3002], ["P", "2i", 0.3551, 0.3723, 0.7772], ["O", "2i", 0.1379, 0.6881, 0.6902], ["O", "2i", 0.2487, 0.2268, -0.0093], ["O", "2i", 0.3274, 0.6365, 0.1786], ["O", "2i", 0.3839, 0.1847, 0.6186]], "relaxed_in": "r²SCAN+U (U = 2.4 eV on Ni)", "starting_structure": "a calculated one from the Open Quantum Materials Database"}, "ground_state": {"method": "r²SCAN+U", "program": "dft", "energy_above_hull_meV_per_atom": 52, "magnetic_order": "antiferromagnetic"}, "notes_on_the_results": {"notes": ["In the calculated order, spins are parallel out to 3.12 Å, and opposed in all of the Ni1–Ni2 pairs at 3.22 Å and in none at 3.62 Å. An element's sites are numbered as they come in the structure. The real crystal's pattern can be another.", "It isn't an altermagnet, since a translation takes one spin's atoms to the other's, which makes the two spins' bands the same at every k-point. None of the orders that were searched is one.", "The remaining notes are on the crystal's structure and ground state.", "The crystal lies 52 meV per atom above another structure of this formula, a measured one (COD 9005770) in space group P2_1/c."]}}